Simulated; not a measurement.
{"formula": "LaMg3Co8", "space_group": "R3m", "property": "plasma frequency and Fermi velocity", "method": {"name": "r²SCAN", "program": "The DFT code and BoltzTraP2 26.3.1", "known_error": "In our tests on 28 metals, its plasma frequencies missed the measured ones by 13% in the median and were mostly too high, most of all in the magnets Fe and FeSn, at 1.7 and 2.6 times the measured."}, "notes": ["BoltzTraP2 interpolated the bands from 968 irreducible k-points. The sums over the Fermi surface are at 300 K, without spin–orbit coupling. The plasma frequency is Drude's, unscreened. All electrons are taken to have one mean free path λ, which isn't calculated. Correlations that make electrons heavier are left out.", "These are the figures of the magnetic order that is given, and can change much with that order.", "The remaining notes are on the crystal's structure and ground state.", "r²SCAN puts the magnetic metals Cr, Fe and Co too low in energy beside many of their compounds, so one that has been made can seem unstable, most of all where that element is among its competing phases.", "r²SCAN can give a metal moments that are too large, or that the real one lacks, and can choose the wrong order."], "values": {"plasma_frequency_eV": 3.38, "rms_fermi_velocity_1e5_m_per_s": 2.81, "resistivity_times_mean_free_path_1e-16_ohm_m2": 15.0, "lowest_plasma_frequency_eV": 2.4, "highest_plasma_frequency_eV": 3.78, "resistivity_times_mean_free_path_along_best_axis_1e-16_ohm_m2": 12.1, "resistivity_times_mean_free_path_along_worst_axis_1e-16_ohm_m2": 29.4, "spin_polarisation_of_current_percent": 39}, "structure": {"cell": {"a": 4.917, "c": 24.688}, "sites": [["La", "3a", 0, 0, 0], ["Mg", "3a", 0, 0, 0.1298], ["Mg", "3a", 0, 0, 0.5001], ["Mg", "3a", 0, 0, 0.6168], ["Co", "3a", 0, 0, 0.3141], ["Co", "3a", 0, 0, 0.8159], ["Co", "9b", 0.1644, 0.8356, 0.4023], ["Co", "9b", 0.1717, 0.8283, 0.8932]], "relaxed_in": "r²SCAN", "starting_structure": "a calculated one from the Alexandria database"}, "ground_state": {"method": "r²SCAN", "program": "dft", "energy_above_hull_meV_per_atom": 106, "magnetic_order": "ferromagnetic"}, "notes_on_the_results": {"notes": ["The plasma frequency is 3.78 eV in the ab plane and 2.40 along c, with a root mean square of 3.38.", "The resistivity times λ is 12.1 × 10⁻¹⁶ Ω m² in the ab plane and 29.4 along c, with a harmonic mean of 15.0.", "The mean plasma frequency is 2.82 eV for the majority spin and 1.87 eV for the minority spin, which add in squares. In these sums the two spins have 0.16 and 0.64 states per eV and atom, with root-mean-square velocities of 5.27 and 1.73 × 10⁵ m/s. With one relaxation time, the current's spin polarisation is 39%, in favour of the majority spin."]}, "run_times": {"this_property": ["r²SCAN single point with band energies, 9 runs (12 atoms, 512 k-points, spin-polarised): from 30 s (bands at 323 k-points) to 81 s (bands at 320 k-points) on 16 vCPUs, summing to 7.2 min.", "BoltzTraP2, band interpolation and Boltzmann transport, 4 runs (12 atoms, 18 bands): from 10 s (396 irreducible k-points) to 18 s (968 irreducible k-points) on 4 vCPUs (Intel Xeon), summing to 56 s.", "Together these used 2.0 vCPU-hours."]}}